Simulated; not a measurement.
{"formula": "Sc6SbS4", "space_group": "Cmcm", "property": "core-level shift in X-ray photoemission", "of": {"line": "S 2p", "reference": "2H-TaS₂, in space group 194"}, "method": {"name": "r²SCAN without spin–orbit coupling, with a core electron lifted to the Fermi level on one atom in a supercell of 110 atoms, and the valence electrons relaxed (ΔSCF). Our own script subtracts the reference crystal's result", "program": "VASP 6.6.1", "known_error": "In our tests on 43 lines of metals it missed the measured shifts by 0.3 eV on average, and Pd's and Pt's in intermetallics were about 0.6 too high."}, "notes": ["The sites of S are numbered as the structure lists them, and a value without a site is the mean over its atoms.", "A positive shift is a higher binding energy than the reference's. The initial-state part is from the level's depth in the ground state, and the screening part is positive where the hole is screened less well than in the reference. Satellites, vibrations and surfaces are left out.", "The level's depth is from the crystal's own cell, and the screening part from two runs of the supercell with the same settings, with the hole and without. There the hole's atom is a species of its own, and the others may have softer PAW files.", "The reference was calculated at its measured structure."], "structure": {"cell": {"a": 3.77, "b": 12.114, "c": 18.675}, "sites": [["Sc", "4a", 0, 0, 0], ["Sc", "4c", 0, 0.1518, 0.25], ["Sc", "8f", 0, 0.2738, 0.5848], ["Sc", "8f", 0, 0.4595, 0.1596], ["Sb", "4c", 0, 0.8327, 0.25], ["S", "8f", 0, 0.0916, 0.1227], ["S", "8f", 0, 0.3615, 0.0409]], "relaxed_in": "r²SCAN", "starting_structure": "a calculated one from the Alexandria database"}, "values": {"binding_energy_from_the_fermi_level_eV": 163.1, "binding_energy_shift_eV": 2.29, "initial_state_part_eV": 1.99, "screening_part_eV": 0.3, "binding_energy_from_the_fermi_level_by_site_eV": {"S1": 163.09, "S2": 163.12}, "binding_energy_shift_by_site_eV": {"S1": 2.28, "S2": 2.31}, "initial_state_part_by_site_eV": {"S1": 1.97, "S2": 2.02}, "screening_part_by_site_eV": {"S1": 0.31, "S2": 0.29}, "counted_from": "the Fermi level", "reference_counted_from": "the Fermi level"}, "ground_state": {"method": "r²SCAN", "program": "our DFT code", "energy_above_hull_meV_per_atom": 20, "magnetic_order": "none"}, "run_times": {"this_property": ["VASP, r²SCAN ground state with its core levels, 2 runs: 26 s (6 atoms, 900 k-points) and 12 min (22 atoms, 216 k-points) on 16 vCPUs (Intel Xeon).", "VASP, r²SCAN ΔSCF core-level binding energy from a ground state and a core-hole run, 3 runs: from 13 min (54 atoms, 48 k-points) to 78 min (110 atoms, 16 k-points) on 16 vCPUs, summing to 2.4 h.", "Together these used 42 vCPU-hours.", "Its runs, timed or not, include those on its reference."]}}